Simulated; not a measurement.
{"formula": "LiTaO3", "space_group": "R3c", "property": "a dopant's or impurity's charge states, levels and formation energy", "of": {"defect": "Zr on Li's site"}, "series": ["Guests on Li's site in LiTaO3 (R3c)", "Zr on Li's site in different crystals"], "results": {"r²SCAN": {"method": {"name": "r²SCAN supercell at one k-point, searched from several starting structures in PBEsol, corrected for its size, and set against HSE06's band edges, with the energies of the states that are stable or nearly so from a larger supercell of 190 atoms", "program": "VASP 6.6.1 for the supercells and the alignment of the band edges, and our DFT code for the host's permittivities, gap in HSE06 and competing phases, with our own scripts for the search, the relaxations and the size correction", "known_error": "As it's run here, against 33 measured levels of 4d and 5d metals on a site (21 in Si or Ge), this method was 0.18 eV off on average, or 14% of the gap (35% at worst), and mostly too high, where guessing mid-gap is 26% off. Any that it didn't find in the gap (5) count as at its edge. That passed our mark. The tests of the method as it's run here weren't blind: the calculation, and our rules for which values count, were refined after results on those cases had been seen, though nothing was fitted to them. Formation energies were checked only for 8 interstitial 3d metals in Si, and were 0.43 eV (16%) from measured ones on average, and mostly too low.", "formation_energies": "They are VASP's, all lowered by 0.07 eV, which is our DFT code's difference from it on single points at a charge of +3, each with its own elements. That is because VASP's PAW files here are lighter."}, "values": {"host_band_gap_in_HSE06_eV": 5.44, "stable_charges": [3, 2, 1, 0], "further_charges_may_be_stable": true, "transition_levels": [{"charges": "+3/+2", "rests_on": "the carrier's orbital in the distorted cell without it, which avoids self-interaction", "above_valence_band_eV": 4.74, "below_conduction_band_eV": 0.7, "kind": "electron localised at the defect"}, {"charges": "+2/+1", "rests_on": "the carrier's orbital in the distorted cell without it, which avoids self-interaction", "above_valence_band_eV": 4.83, "below_conduction_band_eV": 0.6}, {"charges": "+1/0", "above_valence_band_eV": null, "below_conduction_band_eV": null}], "formation_energy_with_fermi_level_at_valence_band_top_eV": {"+3": -11.68, "+2": -6.94, "+1": -2.1, "0": null}, "formation_energy_with_fermi_level_in_mid_gap_eV": -3.52, "growth_for_these_energies": {"favours_the_defect": "most", "chemical_potentials_from_elements_at_0_K_eV": {"Zr": -2.44, "Li": -1.46}, "in_equilibrium_with": ["solid LiTaO₂ (structure by analogy)", "solid LiTa₃O₆ (structure from our own calculations)", "solid ZrO₂ from the Materials Project"]}, "unpaired_electrons": {"+3": 0, "+2": 1, "+1": 0}, "capture_of_a_carrier": {"charge_before": 2, "captures": "hole", "zero_phonon_line_eV": 4.74, "relaxation_energy_eV": 1.02, "mean_phonon_energy_meV": 69, "huang_rhys_factor": 14.8, "classical_barrier_to_nonradiative_capture_eV": 3.37, "emission_peak_if_radiative_eV": 3.72, "emission_width_at_300_K_eV": 0.67}}, "bader_charges": {"method": "Bader's partition of r²SCAN's density in our DFT code, on VASP's structures and spins, in units of e. They are usually much smaller than formal charges.", "by_the_cell's_charge": {"+3": {"guest": 2.67, "atom_that_it_replaces": 0.91, "nearest_neighbours": [{"element": "O", "count": 6, "mean_charge": -1.33, "in_the_perfect_crystal": -1.32}]}, "+1": {"guest": 2.31, "atom_that_it_replaces": 0.91, "nearest_neighbours": [{"element": "O", "count": 6, "mean_charge": -1.35, "in_the_perfect_crystal": -1.32}]}}}, "second_code": {"method": "Our DFT code repeated the stable states in r²SCAN as single points on VASP's structures and spins, with its own PAW files and its own energies of the elements. It then searched each for a lower electronic state, with the spin free and the atoms held. The structures, the band edges, any change in a larger supercell and any hydrogen-like estimate are taken from the first calculation, so those aren't checked. For a localised carrier only the closed shell at its structure was repeated, since its energy is taken from that.", "levels_above_valence_band": {"(+3/+2)": {"VASP_eV": 4.74, "dft_eV": 4.75, "difference_as_percent_of_the_gap": 0.1}, "(+2/+1)": {"VASP_eV": 4.83, "dft_eV": 4.89, "difference_as_percent_of_the_gap": 1.0}}, "formation_energy_from_the_elements_in_mid_gap": {"VASP_eV": -4.42, "dft_eV": -4.5, "difference_as_percent": -1.7}, "search_by_charge": {"+3": "It found no state more than 0.05 eV lower.", "+1": "It found no state more than 0.05 eV lower."}}}, "HSE06": {"method": {"name": "HSE06 supercell at one k-point, with the atoms relaxed from where r²SCAN left them after a search in PBEsol, and corrected for its size, with r²SCAN's changes of energy in a larger supercell of 190 atoms", "program": "Our DFT code, after the semilocal runs in VASP 6.6.1, with our own scripts for the search, the relaxations and the size correction", "known_error": "As it's run here, against 33 measured levels of 4d and 5d metals on a site (21 in Si or Ge), this method was 0.12 eV off on average, or 10% of the gap (32% at worst), and mostly too high, where guessing mid-gap is 26% off. Any that it didn't find in the gap (6) count as at its edge. That passed our mark. The tests of the method as it's run here weren't blind: the calculation, and our rules for which values count, were refined after results on those cases had been seen, though nothing was fitted to them."}, "values": {"host_band_gap_eV": 5.43, "stable_charges": [3, 1, 0], "further_charges_may_be_stable": true, "transition_levels": [{"charges": "+3/+1", "above_valence_band_eV": 4.92, "below_conduction_band_eV": 0.5}, {"charges": "+1/0", "above_valence_band_eV": null, "below_conduction_band_eV": null}]}}, "DD-RSH-CAM": {"method": {"name": "DD-RSH-CAM supercell at one k-point, with the atoms relaxed from where r²SCAN left them after a search in PBEsol, and corrected for its size, with r²SCAN's changes of energy in a larger supercell of 190 atoms", "program": "Our DFT code, after the semilocal runs in VASP 6.6.1, with our own scripts for the search, the relaxations and the size correction", "known_error": "As it's run here, against 31 measured levels of 4d and 5d metals on a site (21 in Si or Ge), this method was 0.17 eV off on average, or 13% of the gap (32% at worst), and mostly too high, where guessing mid-gap is 25% off. Any that it didn't find in the gap (6) count as at its edge. That passed our mark. It gave no value for 2 more. The tests of the method as it's run here weren't blind: the calculation, and our rules for which values count, were refined after results on those cases had been seen, though nothing was fitted to them."}, "values": {"host_band_gap_eV": 6.54, "stable_charges": [3, 1, 0], "further_charges_may_be_stable": true, "transition_levels": [{"charges": "+3/+1", "above_valence_band_eV": 5.76, "below_conduction_band_eV": 0.78}, {"charges": "+1/0", "above_valence_band_eV": null, "below_conduction_band_eV": null}]}}}, "agreement": "The functionals r²SCAN, HSE06 and DD-RSH-CAM agree that this defect can turn positive (a donor level), but not on its charges: in r²SCAN it is stable at a charge of +3, +2, +1 and 0; in HSE06 and DD-RSH-CAM at +3, +1 and 0. A level counts here however deep it is, and needn't dope the crystal. Further charges may be stable in each. The one level that can be compared is (+3/+1): HSE06 and DD-RSH-CAM put it 91% and 88% of the way up their gaps, and differ by 3% of the gap. Levels that aren't settled in r²SCAN, HSE06 and DD-RSH-CAM are left out of this comparison, and may differ more. These results aren't independent: the hybrids start from r²SCAN's structures and spins, or from each other's, and try no other charge, and r²SCAN takes HSE06's band edges.", "formation_energy_from_the_elements_in_mid_gap": {"about": "The guest comes from its element at 0 K, and any atom that it replaces returns to its own, so no compound limits their chemical potentials. The Fermi level is in the middle of HSE06's gap, and each method has its own lowest charge there. The elements have r²SCAN's structures and magnetic orders in each method, but for weak moments and moves worth under 0.05 eV, and any change that r²SCAN found in a larger supercell is added in each. Unless it's noted otherwise, the r²SCAN and rev-vdW-DF2 values are VASP's, shifted by our DFT code's difference from it on single points in r²SCAN. The HSE06 value comes from the same code and supercells as its levels, with no dispersion forces. The rev-vdW-DF2 value comes from single points in VASP on r²SCAN's structures and spins, at each charge within 0.5 eV of the lowest in r²SCAN. HSE06's and rev-vdW-DF2's formation energies haven't been checked against measurements. HSE06's value rests on elemental Zr, and a hybrid is poorly suited to a metal with partly filled d bands.", "r²SCAN": {"program": "VASP, shifted towards our DFT code", "charge": 3, "energy_eV": -4.5}, "HSE06": {"program": "our DFT code", "charge": 3, "energy_eV": -4.68, "by_charge_with_fermi_level_at_valence_band_top_eV": {"+3": -12.82, "+1": -2.97}}, "rev-vdW-DF2": {"program": "VASP, shifted towards our DFT code", "charge": 3, "energy_eV": -4.07}, "agreement": {"on_the_sign": "they agree", "spread_eV": 0.61, "spread_as_percent_of_the_mean_size": 14}}, "explaining_quantities": {"about": "These are for the first supercell, and the charges that came out stable, except those whose energy is only an estimate. Each functional relaxes from the last one's structure, and stops once it's predicted to gain under 8 meV more (16 in r²SCAN, after its first step), so distances may be a few hundredths of an Å off its own minimum, or still the last one's. One k-point can split bonds that should be equal, by as much as 6% for a soft centre in a narrow gap, and so a splitting of that size doesn't show a real distortion. A guest's move off its site may be false too. Orbitals are Kohn–Sham ones at the supercell's one k-point, which misses the band edges, and count from that functional's own valence-band top with no correction for the cell's charge, so they aren't transition levels. The nearest atoms needn't all be bonded.", "host_band_edges_on_r²SCAN's_structure_with_the_mean_potentials_aligned": {"r²SCAN": {"valence_band_top_eV": 0.0, "conduction_band_bottom_eV": 4.33}, "HSE06": {"valence_band_top_eV": -0.72, "conduction_band_bottom_eV": 4.71}}, "host_static_permittivity_in_r²SCAN_principal_values": [34.2, 39.5, 39.5], "r²SCAN": {"moments_and_shares": "within VASP's atomic spheres", "nearest_atoms_of_the_replaced_atom_Å": {"O": [2.03, 2.03, 2.03, 2.27, 2.28, 2.28]}, "by_charge": {"+3": {"nearest_atoms_Å": {"O": [2.04, 2.04, 2.04, 2.2, 2.2, 2.21]}, "guest_off_its_site_Å": 0.08, "largest_move_of_a_host_atom_Å": 0.16, "the_cell's_moment_μB": 0, "highest_filled_orbital": {"eV": -0.09, "percent_on_the_guest": 0}, "lowest_empty_orbital": {"eV": 4.37, "percent_on_the_guest": 2}}, "+2": {"nearest_atoms_Å": {"O": [2.04, 2.08, 2.12, 2.15, 2.17, 2.25]}, "guest_off_its_site_Å": 0.13, "largest_move_of_a_host_atom_Å": 0.16, "percent_of_the_trapped_carrier_on_the_guest": 23}, "+1": {"nearest_atoms_Å": {"O": [2.09, 2.12, 2.15, 2.18, 2.22, 2.23]}, "guest_off_its_site_Å": 0.22, "largest_move_of_a_host_atom_Å": 0.17, "the_cell's_moment_μB": 0, "highest_filled_orbital": {"eV": 3.74, "percent_on_the_guest": 26}, "lowest_empty_orbital": {"eV": 4.37, "percent_on_the_guest": 2}}}}, "HSE06": {"moments_and_shares": "Hirshfeld's and Voronoi's, in our DFT code", "nearest_atoms_of_the_replaced_atom_Å": {"O": [2.04, 2.04, 2.05, 2.28, 2.28, 2.29]}, "by_charge": {"+3": {"nearest_atoms_Å": {"O": [2.03, 2.03, 2.03, 2.18, 2.19, 2.19]}, "guest_off_its_site_Å": 0.05, "largest_move_of_a_host_atom_Å": 0.15, "the_cell's_moment_μB": 0, "highest_filled_orbital": {"eV": -0.1, "percent_on_the_guest": 0}, "lowest_empty_orbital": {"eV": 5.52, "percent_on_the_guest": 2}}, "+1": {"nearest_atoms_Å": {"O": [2.1, 2.14, 2.15, 2.17, 2.2, 2.21]}, "guest_off_its_site_Å": 0.27, "largest_move_of_a_host_atom_Å": 0.18, "the_cell's_moment_μB": 0, "highest_filled_orbital": {"eV": 4.19, "percent_on_the_guest": 25}, "lowest_empty_orbital": {"eV": 5.49, "percent_on_the_guest": 1}}}}, "DD-RSH-CAM": {"moments_and_shares": "Hirshfeld's and Voronoi's, in our DFT code", "nearest_atoms_of_the_replaced_atom_Å": {"O": [2.06, 2.06, 2.06, 2.28, 2.29, 2.3]}, "by_charge": {"+3": {"nearest_atoms_Å": {"O": [2.03, 2.03, 2.03, 2.17, 2.17, 2.18]}, "guest_off_its_site_Å": 0.03, "largest_move_of_a_host_atom_Å": 0.16, "the_cell's_moment_μB": 0, "highest_filled_orbital": {"eV": -0.08, "percent_on_the_guest": 0}, "lowest_empty_orbital": {"eV": 6.65, "percent_on_the_guest": 1}}, "+1": {"nearest_atoms_Å": {"O": [2.1, 2.14, 2.15, 2.17, 2.19, 2.19]}, "guest_off_its_site_Å": 0.29, "largest_move_of_a_host_atom_Å": 0.18, "the_cell's_moment_μB": 0, "highest_filled_orbital": {"eV": 4.62, "percent_on_the_guest": 26}, "lowest_empty_orbital": {"eV": 6.63, "percent_on_the_guest": 1}}}}}, "structure": {"host": {"relaxed_in": "r²SCAN", "relaxed_by": "our DFT code", "cell": {"a": 5.137, "c": 13.801}, "sites": [["Li", "6a", 0, 0, 0], ["Ta", "6a", 0, 0, 0.2171], ["O", "18b", 0.0471, 0.3436, 0.286]], "starting_structure": "a measured one from the Crystallography Open Database"}, "defect_in_r²SCAN": {"supercell_vectors_Å": [[5.137, -8.898, 0.0], [-5.137, -8.898, 0.0], [-5.137, -2.966, -9.201]], "the_16_nearest_atoms_from_the_guest_by_charge_Å": {"+3": [["O", -0.94, -1.71, -0.59], ["O", 1.95, 0.05, -0.59], ["O", -1.01, 1.68, -0.59], ["O", 0.58, -1.39, 1.6], ["O", 0.93, 1.2, 1.6], ["O", -1.5, 0.21, 1.6], ["Ta", 0.0, 0.0, 3.12], ["Ta", 2.71, 1.54, 0.77], ["Ta", -0.03, -3.12, 0.77], ["Ta", -2.69, 1.59, 0.77], ["O", -3.18, 0.05, -0.56], ["O", 1.55, -2.78, -0.56], ["O", 1.64, 2.75, -0.56], ["O", 1.0, -1.29, -2.82], ["O", -1.62, -0.21, -2.82], ["O", 0.63, 1.52, -2.82]], "+2": [["O", -1.11, 1.57, -0.69], ["O", 1.93, -0.06, -0.77], ["O", -0.99, -1.74, -0.68], ["O", 0.79, 1.16, 1.63], ["O", 0.51, -1.47, 1.52], ["O", -1.63, 0.11, 1.55], ["Ta", 2.57, 1.38, 0.64], ["Ta", -0.1, -0.08, 3.05], ["O", 1.51, 2.61, -0.67], ["Ta", -2.78, 1.47, 0.67], ["Ta", -0.12, -3.18, 0.64], ["O", 0.53, 1.41, -2.93], ["O", 1.47, -2.9, -0.67], ["O", -3.29, -0.04, -0.66], ["O", 0.92, -1.42, -2.97], ["O", -1.72, -0.31, -2.94]], "+1": [["O", 1.91, 0.15, -0.83], ["O", -0.98, -1.63, -0.93], ["O", -1.01, 1.69, -0.86], ["O", -1.63, 0.28, 1.42], ["O", 0.58, -1.46, 1.56], ["O", 0.95, 1.43, 1.42], ["Ta", 0.0, 0.09, 2.8], ["Ta", -0.07, -2.98, 0.46], ["O", 1.5, -2.64, -0.83], ["Ta", 2.67, 1.66, 0.48], ["Ta", -2.71, 1.67, 0.47], ["O", -3.23, 0.14, -0.84], ["O", 1.61, 2.85, -0.85], ["O", 0.98, -1.21, -3.14], ["Ta", 2.6, -1.44, -1.88], ["Ta", -2.71, -1.39, -1.87]]}}}, "notes": {"on all the methods": ["Charges from +3 to +1 were calculated, in a supercell of 80 atoms whose images lie 10.3 Å apart. There, at one mean-value k-point, away from Γ, VASP relaxed 31 defect structures with PBEsol, and then, with r²SCAN, the best at each charge that the defect held. A relaxation stops, often at its first step in the second functional, once it is predicted to gain under 4 meV more in the first or 8 meV in the second (16 after its first step), and that gain is counted. One that runs out of steps may have up to 50 meV left. The size correction (after Kumagai and Oba) uses a static permittivity of 34 to 39 by axis. Of the structures in PBEsol, 16 began from random distortions, at charges of +3 and +1, and three of these came to no usable end. Where PBEsol left other forms near the best there, the lowest few were relaxed in r²SCAN too. Last, two in PBEsol began from the best structure of a nearby charge. That stage found no clearly lower state that is counted.", "Only the nearest neighbours are listed, so longer bonds may be left out.", "Every value leaves out spin–orbit coupling, which in r²SCAN narrows the host's gap by 0.12 eV (3%).", "The host was relaxed with its symmetry kept. On a coarser k-mesh that both codes took, VASP's gap with the supercell's PAW files differs from our DFT code's in HSE06 by −0.098 eV (−1.8%), and in DD-RSH-CAM by −0.198 eV (−3.0%). The conduction-band bottom is set by our DFT code's gap, so depths below it from VASP's cells would change by as much against VASP's own.", "DD-RSH-CAM's share of exact exchange comes from the electronic permittivity in r²SCAN, and wasn't made self-consistent. Fitted to the screening in the random-phase approximation on r²SCAN's bands, its inverse range is 1.42 Å⁻¹.", "The search can still miss a lower structure. In 91 settled defects of a random sample, twelve further random starting structures at each charge that they held lowered the least energy at some Fermi level by over 0.1 eV in 11, in r²SCAN's first supercell. The median of those falls was 0.4 eV (17% of the gap), and the largest 1.9 eV. Counting unstable charges too, 27 of 424 states fell by over 0.1 eV. This record's values include no such further random structures.", "To scale any error here, 0.1 eV is 1.8% of this crystal's gap in HSE06. The tests and other runs of ours that the methods' notes cite mostly used earlier builds of the programs."], "on r²SCAN": ["Aligned by the mean electrostatic potential, HSE06's valence-band top lies 0.72 eV below r²SCAN's, and its conduction-band bottom 0.38 eV above r²SCAN's, whose gap is 4.33 eV with the supercell's settings. Unless it is said below, a deep level stays put while those edges move, so its depth changes by that edge's shift.", "With r²SCAN, VASP also relaxed the states that are stable or nearly so in a larger supercell, of 190 atoms whose images lie 13.7 Å apart, and corrected them likewise. That changed their energies by +0.08 eV at +3, +0.03 eV at +2 with the electron trapped and 0.00 eV at +1. The results include those changes, while the structures and the relaxation that follows a capture are the first cell's. Any other charge takes the change of the nearest one that was repeated without a trapped carrier. Counting from the valence-band top, the first cell alone gave (+3/+2) at 4.79 eV; (+2/+1) at 4.87 eV; (+1/0) not settled.", "At the level (+3/+2) the electron is localised on and around one Ta (one with 6 O neighbours). Its energy is taken from the orbital that it fills, in the distorted cell with that orbital empty, since r²SCAN would spread it out, and moves with the conduction-band bottom from r²SCAN to HSE06. The level (+1/0) isn't settled: at a charge of 0, its electron might trap itself in so polar a crystal, and no distortion that would trap it was calculated. It isn't known whether the defect can turn negative.", "At a charge of +3, it has 6 O at 2.04 to 2.21 Å, where Li had 6 O at 2.04 to 2.28 Å. At a charge of +1, it has 6 O at 2.09 to 2.23 Å, where Li had 6 O at 2.04 to 2.28 Å. At a charge of +2 the defect has the localised electron. 41% of its orbital is on one Ta, with 23% on one Zr nearby. The Ta's 6 bonds to O, of 1.87 to 2.16 Å, change by between −0.04 and +0.08 Å.", "At a charge of +2 the defect can capture a hole from the valence-band top, which frees 4.74 eV. The atoms then move, by 2.8 amu^½ Å in mass-weighted distance, and give 1.02 eV to phonons, so the emission peaks at 3.72 eV. Of that relaxation, 0.39 eV is the correction for the cell's size, mostly for the ions' polarisation beyond it. The motion and its forces are only those within the cell. By the forces that set off that motion, the phonons' mean energy is 69 meV, and so the Huang–Rhys factor is 15. That makes the band 0.63 eV wide at half its height in the cold, and 0.67 eV at 300 K. The two states' parabolas cross 3.4 eV up, which is the classical barrier to capture without light. Any error in HSE06's gap passes into these energies. Stiff modes rule the phonons' mean energy, so the Huang–Rhys factor is a lower bound. This isn't the light of a transition within Zr's own d or f shells, which wasn't calculated. The hole is taken from its band's edge, though by this method it first traps itself in this crystal, by 0.79 eV, which would lower the zero-phonon line by as much. In our tests of an earlier version of this method in GaN, emission peaks were 0.15 to 0.9 eV too low, or 4 to 26% of its gap.", "Where Zr has a partly filled d or f shell, its levels are less sure, since r²SCAN misplaces such a shell.", "These further numbers aren't settled. With a calculated band mass of 1.6 free-electron masses, a hydrogen-like model would bind the electron at a charge of 0 by roughly 0.016 eV.", "These numbers aren't settled, and are only for information. With the Fermi level at the valence-band top, the formation energy came out at 3.32 eV or less at a charge of 0. A bound isn't a run's energy, but that of the next charge with a weakly bound carrier added.", "O₂ is taken as no richer than at 1000 K and 1 bar, and all else is at 0 K. With the Fermi level less than 3.89 eV above the valence-band top its energy is below zero, so it would form until it had pushed the Fermi level back.", "The charge +2 is stable by only 0.05 eV, which is within this method's error, so it may not be stable at all. In such a compound of Ta, HSE06's gap may be too wide as well as too narrow, and the levels' depths err with it. The edges' error also passes into the formation energies of charged states, and of those with a shallow or localised carrier.", "The chemical potentials rest on energies at 0 K in r²SCAN, by our DFT code, of the elements, the host and any competing phases, each relaxed within its symmetry and searched for lower magnetic states in small cells. Those phases were picked from lists of known and predicted crystals by earlier calculations and learned potentials' estimates, so one may have been missed. Unmeasured cells that seem to be only the host with a little of the guest weren't counted.", "The potentials depend on a compound of which our lists have no measured structure. If it isn't really so stable, the defect would usually cost less."], "on HSE06": ["Our DFT code then relaxed the perfect cell and three of the defect's structures in HSE06, on the same lattice. The perfect cell's atoms moved by up to 0.02 Å, which gained 0.08 eV, and the defect's structures were given the same moves beforehand. The valence-band top and the gap of 5.43 eV are HSE06's by our DFT code for the crystal's own cell, whose atoms were relaxed likewise, but on a k-mesh and with its symmetry kept. That narrowed the gap by 0.01 eV.", "At each structure's end our DFT code searched for a lower electronic state, with the net spin free. The atoms were held in that search, so it can miss a state that is lower only once they have moved. For the states that count it found none more than 0.03 eV lower.", "With r²SCAN, VASP also relaxed the states that are stable or nearly so in a larger supercell, of 190 atoms whose images lie 13.7 Å apart, and corrected them likewise. That changed their energies by +0.08 eV at +3, +0.03 eV at +2 and 0.00 eV at +1. HSE06 wasn't run in that cell, and its energies at those charges are given the same changes. Any other charge takes the change of the nearest one that was repeated without a trapped carrier. Where its own electron is spread and not trapped, that state takes the change of the one without it.", "As the Fermi level rises through the gap, the defect's charge goes from +3 to +1, then 0. (+3/+1) lies 4.92 eV above the valence-band top and 0.50 eV below the conduction-band bottom. It takes more than one electron at once, but there the charge +2 lies 0.05 eV higher, so near that a negative U isn't shown. (+1/0) isn't settled: at a charge of 0, its electron might trap itself in so polar a crystal, and no distortion that would trap it was calculated. It isn't known whether the defect can turn negative.", "Counting from the valence-band top, the study from r²SCAN's energies, in HSE06's gap of 5.44 eV on r²SCAN's structure, has (+3/+2) at 4.74 eV; (+2/+1) at 4.83 eV; (+1/0) not settled. That study's energy at a charge of +2 isn't plain r²SCAN's, whose self-interaction tends to spread a carrier. The trapped electron's energy is taken from its orbital, as calculated in the same structure without that carrier.", "At a charge of +3, it has 6 O at 2.03 to 2.19 Å, where Li had 6 O at 2.05 to 2.29 Å. At a charge of +1, it has 6 O at 2.10 to 2.21 Å, where Li had 6 O at 2.05 to 2.29 Å, and lies 0.3 Å off the site.", "The defect's own relaxation in HSE06 gained 0.04 eV at +3, 0.02 eV at +2 and 0.07 eV at +1. With self-interaction taken out, the study in r²SCAN traps an electron 0.69 eV from the conduction-band bottom, at a charge of +2. Methods can differ by half an eV or more on such a carrier, even on one structure.", "The following capture's numbers are only for information, and aren't settled, since one of its two states isn't counted as stable. At a charge of +1 the defect can capture a hole from the valence-band top, which frees 4.87 eV. The atoms then move, by 3.4 amu^½ Å in mass-weighted distance, and give 0.97 eV to phonons, so the emission peaks at 3.90 eV. Of that relaxation, 0.38 eV is the correction for the cell's size, mostly for the ions' polarisation beyond it. The motion and its forces are only those within the cell. By the forces that set off that motion, the phonons' mean energy is 62 meV, and so the Huang–Rhys factor is 16. That makes the band 0.58 eV wide at half its height in the cold, and 0.63 eV at 300 K. The two states' parabolas cross 3.9 eV up, which is the classical barrier to capture without light. Any error in HSE06's gap passes into these energies. This capture is at the level (+2/+1), 4.87 eV above the valence-band top and 0.56 eV below the conduction-band bottom. That isn't among the levels above, since the state at a charge of +2 misses being stable by 0.05 eV where it comes nearest. In that state, with one unpaired electron and 63% of the atoms' spin on one Ta and one Zr, it has 6 O at 2.04 to 2.23 Å, where Li had 6 O at 2.05 to 2.29 Å.", "Where Zr has a partly filled d or f shell, its levels are less sure, since its starting structures and spins come from semilocal functionals, and a hybrid too can misplace such a shell.", "In such a compound of Ta, HSE06's gap may be too wide as well as too narrow, and the levels' depths err with it."], "on DD-RSH-CAM": ["Our DFT code then relaxed the perfect cell and three of the defect's structures in DD-RSH-CAM, on the same lattice. The perfect cell's atoms moved by up to 0.04 Å, which gained 0.30 eV, and the defect's structures were given the same moves beforehand. The valence-band top and the gap of 6.54 eV are DD-RSH-CAM's by our DFT code for the crystal's own cell, whose atoms were relaxed likewise, but on a k-mesh and with its symmetry kept. That narrowed the gap by 0.01 eV. DD-RSH-CAM's share of exact exchange falls from 100% at short range to 22% at long range, which is the inverse of the crystal's electronic permittivity, and is half way between at 0.3 Å. Where a band edge is made of d levels whose shell isn't full, DD-RSH-CAM's gap can be far too wide: by 1 to 3 eV in the monoxides from MnO to NiO (Liu et al., 2020, J. Phys.: Condens. Matter 32, 015502). In our tests it is 0.7 eV too wide in TiO₂, whose shell is empty, and in LiCoO₂, whose cobalt has no moment, it is 6.5 eV where HSE06 gives 4.2.", "At each structure's end our DFT code searched for a lower electronic state, with the net spin free. The atoms were held in that search, so it can miss a state that is lower only once they have moved. For the states that count it found none more than 0.03 eV lower.", "With r²SCAN, VASP also relaxed the states that are stable or nearly so in a larger supercell, of 190 atoms whose images lie 13.7 Å apart, and corrected them likewise. That changed their energies by +0.08 eV at +3, +0.03 eV at +2 and 0.00 eV at +1. DD-RSH-CAM wasn't run in that cell, and its energies at those charges are given the same changes. Any other charge takes the change of the nearest one that was repeated without a trapped carrier. Where its own electron is spread and not trapped, that state takes the change of the one without it.", "As the Fermi level rises through the gap, the defect's charge goes from +3 to +1, then 0. (+3/+1) lies 5.76 eV above the valence-band top and 0.78 eV below the conduction-band bottom. It takes more than one electron at once, but there the charge +2 lies 0.04 eV higher, so near that a negative U isn't shown. (+1/0) isn't settled: at a charge of 0, its electron might trap itself in so polar a crystal, and no distortion that would trap it was calculated. It isn't known whether the defect can turn negative.", "Counting from the valence-band top, the study from r²SCAN's energies, in HSE06's gap of 5.4 eV, has (+3/+2) at 4.74 eV; (+2/+1) at 4.83 eV; (+1/0) not settled. That puts (+3/+2) 0.69 eV and (+2/+1) 0.60 eV below HSE06's conduction-band bottom. That study's energy at a charge of +2 isn't plain r²SCAN's, whose self-interaction tends to spread a carrier. The trapped electron's energy is taken from its orbital, as calculated in the same structure without that carrier.", "At a charge of +3, it has 6 O at 2.03 to 2.18 Å, where Li had 6 O at 2.06 to 2.29 Å. At a charge of +1, it has 6 O at 2.10 to 2.19 Å, where Li had 6 O at 2.06 to 2.29 Å, and lies 0.3 Å off the site.", "The defect's own relaxation in DD-RSH-CAM gained 0.11 eV at +3, 0.07 eV at +2 and 0.12 eV at +1. With self-interaction taken out, the study in r²SCAN traps an electron 0.69 eV from the conduction-band bottom, at a charge of +2. Methods can differ by half an eV or more on such a carrier, even on one structure.", "The following capture's numbers are only for information, and aren't settled, since one of its two states isn't counted as stable. At a charge of +1 the defect can capture a hole from the valence-band top, which frees 5.72 eV. The atoms then move, by 3.6 amu^½ Å in mass-weighted distance, and give 1.07 eV to phonons, so the emission peaks at 4.65 eV. Of that relaxation, 0.39 eV is the correction for the cell's size, mostly for the ions' polarisation beyond it. The motion and its forces are only those within the cell. By the forces that set off that motion, the phonons' mean energy is 64 meV, and so the Huang–Rhys factor is 17. That makes the band 0.62 eV wide at half its height in the cold, and 0.67 eV at 300 K. The two states' parabolas cross 5.0 eV up, which is the classical barrier to capture without light. Any error in DD-RSH-CAM's gap passes into these energies. This capture is at the level (+2/+1), 5.72 eV above the valence-band top and 0.82 eV below the conduction-band bottom. That isn't among the levels above, since the state at a charge of +2 misses being stable by 0.04 eV where it comes nearest. In that state, with one unpaired electron and 66% of the atoms' spin on one Ta and one Zr, it has 6 O at 2.05 to 2.23 Å, where Li had 6 O at 2.06 to 2.29 Å.", "Where Zr has a partly filled d or f shell, its levels are less sure, since its starting structures and spins come from semilocal functionals, and a hybrid too can misplace such a shell."]}, "run_times": ["HSE06 single point, with a search for lower states, in our DFT code, 2 runs (80 atoms): 482 to 1,004 s each on 8 vCPUs (AMD EPYC, Intel Xeon).", "HSE06 relaxation, with a search for lower states, in our DFT code, 5 runs (80 atoms): 239 to 1,338 s each on 8 vCPUs (AMD EPYC, Intel Xeon).", "HSE06 band edges of the host in our DFT code (10 atoms): 16 s on 16 vCPUs (AMD EPYC).", "HSE06 relaxation of the host's own cell in our DFT code (10 atoms): 72 s on 8 vCPUs (Intel Xeon).", "HSE06 band edges of the host in our DFT code (10 atoms): 183 s on 8 vCPUs (Intel Xeon).", "DD-RSH-CAM single point, with a search for lower states, in our DFT code, 2 runs (80 atoms): 613 to 1,281 s each on 8 vCPUs (AMD EPYC).", "DD-RSH-CAM relaxation, with a search for lower states, in our DFT code, 5 runs (80 atoms): 610 to 2,582 s each on 8 vCPUs (AMD EPYC, Intel Xeon).", "DD-RSH-CAM band edges of the host in our DFT code (10 atoms): 32 s on 16 vCPUs (AMD EPYC).", "DD-RSH-CAM relaxation of the host's own cell in our DFT code (10 atoms): 115 s on 8 vCPUs (AMD EPYC).", "DD-RSH-CAM band edges of the host in our DFT code (10 atoms): 120 s on 8 vCPUs (AMD EPYC).", "HSE06 single point of a reference in our DFT code, 2 runs (1 to 2 atoms): 10 to 41 s each on 8 vCPUs (AMD EPYC).", "r²SCAN single point, with a search for lower states, in our DFT code, 4 runs (80 atoms): 60 to 143 s each on 8 vCPUs (AMD EPYC, Intel Xeon).", "r²SCAN single point of a reference in our DFT code, 2 runs (1 to 2 atoms): 3 to 8 s each on 8 vCPUs (AMD EPYC)."]}